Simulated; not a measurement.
{"film": "fluorosilicate glass (SiOF) with 7% F", "guest": "Rb", "charge": "+1", "method": "Plane-wave PAW DFT in our DFT code, at Γ, in fixed periodic cells with one added atom of the guest. Many starts were proposed by a learned potential, and r²SCAN found every structure here, with a cutoff of 330 eV, coarse grids and a held total spin. Energies are single points at those structures, with a free spin and the program's search for lower electronic states, in r²SCAN, r²SCAN+rVV10 and PBEsol at 570 eV, and in HSE06 and DD-PBE0 at 510 eV. (The cutoffs are smooth, and the program's warnings quote their upper ends, 10% higher.) Another method may prefer another site, spin or path than r²SCAN's. DD-PBE0 is PBE0 with 1/ε∞ of exact exchange, here 0.48. A full shell with a wide gap was tested for a magnetic state only in r²SCAN. There is no spin–orbit coupling, and no thermal or zero-point term. A cell's highest filled and lowest empty Kohn–Sham levels are given where they lie at the guest, shifted for its images, which can put them outside the gap.", "cells": "The film is modelled by 5 periodic cells, with no surface, which were chosen from 12 for a low energy and a wide gap. Each was built from chosen groups, with no dangling bond, by Wooten, Winer and Weaire's bond switching on our own rough springs, at a chosen 2.1 g/cm³, so its chemistry is assumed, and a deposited film has more defects. The learned potential PET-MAD-S 1.6 then relaxed each, with or without a brief anneal, and kept whichever of 50 or more local disturbances lowered it, and r²SCAN+rVV10 relaxed it to zero stress. This record uses 3 of them.", "check_against_measurements": "This film and charge haven't been checked. In the method's main check, which it missed, singly charged ions' barriers in SiO₂ and As₂Se₃ were about a quarter too low. Six looser comparisons were from 56% too low to 31% too high, and four disputed or doubtful measurements were missed by factors of 2 to 9.", "known_errors": "Cells' barriers scatter by a median 21% of their mean. A missed chain leaves a barrier too high, and a missed site too low. Searched twice as hard from another seed, 11 barriers under 2.8 eV moved by a mean of 7% (37% at worst). Higher ones are usually too high: 11 moved by a mean of 12% (39% at worst), mostly downwards. The RPA, at r²SCAN's structures, differed from 113 full shells' barriers by a mean of 4%, and VASP's r²SCAN from 14 barriers by 1%. In cells four times as large, 9 barriers at charge +1 moved by a mean of 1.4%, and 3 other saddles weren't found again. Real films have rarer and deeper traps, and other defects, than a few small cells do.", "film_alone": {"atoms_in_a_cell": {"Si": 36, "F": 8, "O": 68}, "density_g_per_cm3": 2.2, "r²SCAN_permittivity_at_Γ_as_a_median_of_three_cells": {"static": 3.58, "optical": 2.07}, "gap_at_Γ_eV": {"r²SCAN": 6.57, "r²SCAN+rVV10": 6.45, "PBEsol": 5.86, "HSE06": 7.68, "DD-PBE0": 10.86}}, "definitions": "A cell's barrier is the highest top on the lowest chain of hops found that takes the guest from its lowest site to a site at least 10 Å away, and counts from the lowest site. The search, in r²SCAN, pulled the guest from the low sites in many directions, ran elastic bands between some of them, converged the saddles that mattered, and relaxed to both sides of each. The other methods were run only at the first site and r²SCAN's one or two highest tops, so they can miss their own highest. It's that atom's own barrier, with no field and no other defect. The charge is the whole cell's, and the barrier has no correction for its images. The film's strain energy is that of its atoms as they stand, with the guest taken away, over the untouched film. Its lasting change compares the last site with the first, each emptied and relaxed. Two of the film's atoms count as bonded up to 0.33 Å over their covalent radii's sum, unless both are Si, Ge, B or P and they share two or more N, O or C neighbours. A bond is listed as broken or made only if their distance also changes by over 0.5 Å, and a metal's contacts with metals, Si or Ge aren't listed.", "this_charge's_mean_energy_over_the_stablest_at_mid-gap_eV": {"r²SCAN": 0.0, "HSE06": 0.0}, "mean_barrier_eV": {"r²SCAN": 1.27, "r²SCAN+rVV10": 1.23, "PBEsol": 1.13, "HSE06": 1.35, "DD-PBE0": 1.33}, "methods_spread_percent_of_r²SCAN's": 17, "methods_agree_on_the_cells'_order": true, "rates": {"about": "log₁₀ of the rate a second of such a move, from each method's mean barrier, with an assumed prefactor of 10¹³ a second, no field, and the film and the charge unchanged. An error of 0.2 eV is 1.5 powers of ten at 400 °C.", "100 °C": {"r²SCAN": -4.2, "r²SCAN+rVV10": -3.6, "PBEsol": -2.3, "HSE06": -5.2, "DD-PBE0": -5.0, "r²SCAN's_slowest_and_fastest_cells": [-4.9, -3.4]}, "400 °C": {"r²SCAN": 3.5, "r²SCAN+rVV10": 3.8, "PBEsol": 4.5, "HSE06": 2.9, "DD-PBE0": 3.0, "r²SCAN's_slowest_and_fastest_cells": [3.1, 3.9]}}, "by_cell": {"cell 1": {"search": "168 pulls and 3 bands met 13 sites and 11 converged saddles, in 4,504 force calls, until nothing was left to try.", "barrier_eV": {"r²SCAN": 1.33, "r²SCAN+rVV10": 1.28, "PBEsol": 1.17, "HSE06": 1.43, "DD-PBE0": 1.38}, "r²SCAN": {"lowest_site": {"film's_bonds_changed": "none", "neighbours_Å": "F 2.77, F 2.87, O 2.97, O 3.16, O 3.20", "guest's_Bader_charge_e": 0.94, "cell's_moment_μB": 0, "film's_strain_energy_eV": 0.2, "atoms_within_3.6_Å_of_the_guest_xyz": "F -0.15 2.68 -0.68; F 0.37 0.28 -2.83; O -0.69 -2.86 -0.35; O -2.43 0.15 2.02; O -2.10 -1.40 -1.97; O -1.06 -1.97 2.65; O 3.04 1.27 -1.11"}, "highest_top": {"distance_from_the_lowest_site_Å": 4.2, "film's_bonds_changed_since_then": "none", "neighbours_Å": "F 2.56, O 2.63, F 2.78, O 2.81, O 3.02, O 3.18, F 3.22", "guest's_Bader_charge_e": 0.92, "cell's_moment_μB": 0, "film's_strain_energy_eV": 1.01, "atoms_within_3.6_Å_of_the_guest_xyz": "F 0.67 -1.30 -2.10; O 0.93 1.83 1.65; F 1.89 1.29 -1.59; O -2.77 -0.12 0.44; O -1.73 -2.48 0.04; O -1.61 -1.38 2.37; F 2.53 -0.13 2.00; Si -2.58 -1.59 1.10; Si 2.50 1.44 1.82; O -1.73 -0.79 -2.83; Si -0.54 -1.84 -2.99"}, "hops": [{"top_eV": 1.33, "neighbours_at_the_top_Å": "F 2.56, O 2.63, F 2.78, O 2.81, O 3.02, O 3.18, F 3.22", "next_site_eV": 0.29, "neighbours_there_Å": "O 2.75, O 2.88, O 2.91, O 3.07, O 3.17, O 3.23, O 3.25, O 3.28, O 3.43", "guest_moves_Å": 7.4, "film's_largest_move_Å": 0.2}, {"top_eV": 0.54, "neighbours_at_the_top_Å": "O 2.79, O 2.80, O 2.98, O 3.08, O 3.11, O 3.12, O 3.15, O 3.43", "next_site_eV": 0.32, "neighbours_there_Å": "F 2.78, O 2.90, O 3.14, O 3.15, F 3.16, O 3.23, O 3.25", "guest_moves_Å": 4.4, "film's_largest_move_Å": 0.2}], "film's_bonds_changed_at_the_end": "none", "lasting_change_in_the_film_eV": 0.0}}, "cell 2": {"search": "149 pulls and 0 bands met 13 sites and 4 converged saddles, in 2,935 force calls, until nothing was left to try.", "barrier_eV": {"r²SCAN": 1.27, "r²SCAN+rVV10": 1.24, "PBEsol": 1.1, "HSE06": 1.32, "DD-PBE0": 1.35}, "r²SCAN": {"lowest_site": {"film's_bonds_changed": "none", "neighbours_Å": "F 2.84, F 2.91, O 2.97, O 3.01, O 3.25, O 3.32, O 3.42", "guest's_Bader_charge_e": 0.94, "cell's_moment_μB": 0, "film's_strain_energy_eV": 0.21, "atoms_within_3.6_Å_of_the_guest_xyz": "F 2.13 -1.75 0.68; F 0.20 -1.27 2.61; O -1.44 2.21 1.37; O -1.26 -2.72 -0.29; O -0.30 -1.94 -2.59; O -3.31 0.04 0.21; O 0.38 3.40 -0.11"}, "highest_top": {"distance_from_the_lowest_site_Å": 5.1, "film's_bonds_changed_since_then": "none", "neighbours_Å": "O 2.67, O 2.67, F 2.71, O 2.81, O 3.10", "guest's_Bader_charge_e": 0.91, "cell's_moment_μB": 0, "film's_strain_energy_eV": 0.78, "atoms_within_3.6_Å_of_the_guest_xyz": "O 1.11 -0.73 -2.31; O -0.78 -0.19 2.55; F 2.64 -0.52 -0.32; O -2.05 1.54 1.14; O -1.24 2.63 -1.07; Si -2.28 0.32 2.17; Si 2.60 -0.27 -1.90; O -3.01 -0.90 1.38; O -0.22 -2.67 2.19; Si -2.56 2.32 -0.18"}, "hops": [{"top_eV": 1.27, "neighbours_at_the_top_Å": "O 2.67, O 2.67, F 2.71, O 2.81, O 3.10", "next_site_eV": 0.54, "neighbours_there_Å": "O 2.88, O 2.90, O 2.97, O 3.06, O 3.15, O 3.15, O 3.30", "guest_moves_Å": 8.8, "film's_largest_move_Å": 0.1, "lesser_sites_passed": 2}, {"top_eV": 0.95, "neighbours_at_the_top_Å": "O 2.70, O 2.76, O 2.78, O 2.80, O 3.08, O 3.10, O 3.21, O 3.27", "next_site_eV": 0.21, "neighbours_there_Å": "O 2.96, O 3.02, O 3.06, O 3.15, O 3.19, O 3.22, O 3.37", "guest_moves_Å": 5.2, "film's_largest_move_Å": 0.2}], "film's_bonds_changed_at_the_end": "none", "lasting_change_in_the_film_eV": 0.0}}, "cell 3": {"search": "217 pulls and 4 bands met 17 sites and 8 converged saddles, in 5,101 force calls, of which the last 3,641 gained little or nothing.", "barrier_eV": {"r²SCAN": 1.22, "r²SCAN+rVV10": 1.16, "PBEsol": 1.1, "HSE06": 1.31, "DD-PBE0": 1.24}, "r²SCAN": {"lowest_site": {"film's_bonds_changed": "none", "neighbours_Å": "O 3.10, O 3.10, F 3.18, O 3.24, F 3.25, O 3.32", "guest's_Bader_charge_e": 0.95, "cell's_moment_μB": 0, "film's_strain_energy_eV": 0.23, "atoms_within_3.6_Å_of_the_guest_xyz": "O -2.20 -1.36 1.70; O 1.97 -1.81 -1.56; F -0.05 -2.63 1.78; O 0.11 -0.96 -3.09; F -1.34 2.37 -1.77; O 1.88 2.58 0.91; O -3.28 0.85 -1.21"}, "highest_top": {"distance_from_the_lowest_site_Å": 8.6, "film's_bonds_changed_since_then": "none", "neighbours_Å": "F 2.54, F 2.57, O 2.76, O 2.77, O 2.87, O 2.93, O 3.24", "guest's_Bader_charge_e": 0.9, "cell's_moment_μB": 0, "film's_strain_energy_eV": 0.85, "atoms_within_3.6_Å_of_the_guest_xyz": "F -1.11 -0.43 2.24; F -1.02 0.67 -2.26; O 0.93 -1.92 -1.75; O 2.12 1.62 0.76; O -1.39 -2.43 -0.66; O 2.70 -0.05 -1.15; O 0.66 1.39 2.85; Si 1.34 2.47 1.87; O -3.15 -1.15 0.72; Si -0.35 -2.93 -1.80; Si 2.52 -1.55 -1.78; Si -2.34 1.51 -2.04; Si -0.61 0.57 3.37; Si 3.37 0.90 0.01; O 0.20 3.34 1.13; O -3.30 0.74 -1.01"}, "hops": [{"top_eV": 1.09, "neighbours_at_the_top_Å": "O 2.67, O 2.73, O 2.81, O 2.85, O 2.87, O 2.94, F 3.16, O 3.38", "next_site_eV": 0.82, "neighbours_there_Å": "F 2.61, O 2.73, O 2.77, O 2.97, O 3.04, O 3.04, O 3.11, O 3.33, O 3.34, O 3.36", "guest_moves_Å": 5.9, "film's_largest_move_Å": 0.9, "lesser_sites_passed": 1}, {"top_eV": 1.22, "neighbours_at_the_top_Å": "F 2.54, F 2.57, O 2.76, O 2.77, O 2.87, O 2.93, O 3.24", "next_site_eV": 0.05, "neighbours_there_Å": "F 2.87, F 2.92, O 2.95, O 3.01, O 3.12, O 3.17", "guest_moves_Å": 5.8, "film's_largest_move_Å": 1.0, "lesser_sites_passed": 2}], "film's_bonds_changed_at_the_end": "none", "lasting_change_in_the_film_eV": 0.0}}}, "run_times": ["further relaxations at one charge, in r²SCAN at the searches' cutoff, in our DFT code, 3 runs (113 atoms): 551 to 846 s each on 8 vCPUs (AMD EPYC).", "a stretch of the search for hops, in r²SCAN at the searches' cutoff, in our DFT code, 5 runs (113 atoms): 559 to 7,729 s each on 16 vCPUs (AMD EPYC, Intel Xeon).", "single points in r²SCAN, with the search for lower states, in our DFT code, 6 runs (112 to 113 atoms): 85 to 371 s each on 8 vCPUs (AMD EPYC, AMD EPYC 9755, Intel Xeon).", "single points in r²SCAN, then r²SCAN+rVV10, then PBEsol, with the search for lower states, in our DFT code, 7 runs (113 atoms): 71 to 352 s each on 8 vCPUs (AMD EPYC 9755, Intel Xeon).", "single points in HSE06, then DD-PBE0, with the search for lower states, in our DFT code, 7 runs (113 atoms): 15 to 24 s each on one H100.", "relaxations of the film with the guest taken out, in r²SCAN at the searches' cutoff, in our DFT code, 3 runs (112 atoms): 105 to 489 s each on 4 vCPUs (AMD EPYC 9755, Intel Xeon)."]}